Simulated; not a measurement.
{"series": "Se on As in BAs", "what_changes": "the dopant's concentration, and with it the shape of its ordered array", "about": "These values are gathered from the members' own records, and the series may have further members that aren't given here. A pair of members is compared in the methods that have both. The methods disagree on it if two put it in opposite orders, each by more than any stated margin, and it's otherwise too close to tell if one is within that margin. Signs are counted likewise. A percentage is null where the mean size is within the margin. Agreement between methods doesn't show that they're right.", "quantities": [{"quantity": "free electrons for each dopant, with holes negative", "methods_and_checks": ["Plane-wave PAW calculations in VASP 6.6.1 (our patched build) of ordered supercells with the undoped lattice, on r²SCAN's structures (with rVV10 in a layered host), with no spin–orbit coupling. Our own script unfolds their bands onto the host's."], "members": [{"member": "1.56% of the As sites (5.7×10²⁰ cm⁻³)", "HSE06": 1.0, "r²SCAN": 1.0, "TASK": 1.0, "LAK": 1.0}, {"member": "3.12% of the As sites (1.1×10²¹ cm⁻³)", "HSE06": 1.0, "r²SCAN": 1.0, "TASK": 1.0, "LAK": 1.0}, {"member": "6.25% of the As sites (2.3×10²¹ cm⁻³)", "HSE06": 1.0, "r²SCAN": 1.0, "TASK": 1.0, "LAK": 1.0}], "agreement": {"margin": 0.15, "all methods": {"on_each_member's_sign": {"agree": 3, "disagree": 0}, "on_each_pair's_order": {"agree": 0, "disagree": 0, "too_close_to_tell": 3}}, "r²SCAN against HSE06": {"on_each_member's_sign": {"agree": 3, "disagree": 0}, "on_each_pair's_order": {"agree": 0, "disagree": 0, "too_close_to_tell": 3}, "mean_difference": 0.0, "mean_absolute_difference_as_percent_of_the_mean_size": 0.0, "mean_absolute_difference_in_changes_between_members_as_percent_of_their_mean_size": null}, "TASK against HSE06": {"on_each_member's_sign": {"agree": 3, "disagree": 0}, "on_each_pair's_order": {"agree": 0, "disagree": 0, "too_close_to_tell": 3}, "mean_difference": 0.0, "mean_absolute_difference_as_percent_of_the_mean_size": 0.0, "mean_absolute_difference_in_changes_between_members_as_percent_of_their_mean_size": null}, "LAK against HSE06": {"on_each_member's_sign": {"agree": 3, "disagree": 0}, "on_each_pair's_order": {"agree": 0, "disagree": 0, "too_close_to_tell": 3}, "mean_difference": 0.0, "mean_absolute_difference_as_percent_of_the_mean_size": 0.0, "mean_absolute_difference_in_changes_between_members_as_percent_of_their_mean_size": null}}}, {"quantity": "the change in the gap between the host's band edges, at the undoped lattice, in eV", "methods_and_checks": ["Plane-wave PAW calculations in VASP 6.6.1 (our patched build) of ordered supercells with the undoped lattice, on r²SCAN's structures (with rVV10 in a layered host), with no spin–orbit coupling. Our own script unfolds their bands onto the host's. None of these functionals has the carriers' dynamical screening, which narrows a real doped crystal's gap, and only the hybrid has part of their exchange. The gap's narrowing by carriers missed our check: for Si in β-Ga₂O₃ and Zn in GaAs, HSE06 gave only about 12% of that inferred from measurements, and the meta-GGAs about 5%. For 11 isovalent dopants in tetrahedral hosts and In₂O₃, HSE06's change of gap, with the lattice free, always had the measured sign, and a median error of 0.02 eV, or 18% (15 to 34% in the meta-GGAs). It missed our check on the differences between one host's dopants. The array's shape matters. For 147 dopants in two shapes of cell, scaled to one concentration, r²SCAN's change of gap differed by a median of 0.012 eV (28% of it), and for one in ten by over 0.04 eV, or more than its own size. The edges are the host's own, at Γ and at 0.80 of the way from Γ to X, and each is the mean of any states that the dopant splits, at one k-point of the cell. Its own states, a split-off one or another valley may lie further into the gap."], "members": [{"member": "1.56% of the As sites (5.7×10²⁰ cm⁻³)", "HSE06": -0.039, "r²SCAN": -0.026, "TASK": -0.028, "LAK": -0.03}, {"member": "3.12% of the As sites (1.1×10²¹ cm⁻³)", "HSE06": -0.037, "r²SCAN": -0.022, "TASK": -0.026, "LAK": -0.028}, {"member": "6.25% of the As sites (2.3×10²¹ cm⁻³)", "HSE06": -0.057, "r²SCAN": -0.016, "TASK": -0.021, "LAK": -0.023}], "agreement": {"margin": 0.01, "all methods": {"on_each_member's_sign": {"agree": 3, "disagree": 0}, "on_each_pair's_order": {"agree": 0, "disagree": 0, "too_close_to_tell": 3}}, "r²SCAN against HSE06": {"on_each_member's_sign": {"agree": 3, "disagree": 0}, "on_each_pair's_order": {"agree": 0, "disagree": 0, "too_close_to_tell": 3}, "mean_difference": 0.023, "mean_absolute_difference_as_percent_of_the_mean_size": 51.9, "mean_absolute_difference_in_changes_between_members_as_percent_of_their_mean_size": 140.0}, "TASK against HSE06": {"on_each_member's_sign": {"agree": 3, "disagree": 0}, "on_each_pair's_order": {"agree": 0, "disagree": 0, "too_close_to_tell": 3}, "mean_difference": 0.0193, "mean_absolute_difference_as_percent_of_the_mean_size": 43.6, "mean_absolute_difference_in_changes_between_members_as_percent_of_their_mean_size": 125.0}, "LAK against HSE06": {"on_each_member's_sign": {"agree": 3, "disagree": 0}, "on_each_pair's_order": {"agree": 0, "disagree": 0, "too_close_to_tell": 3}, "mean_difference": 0.0173, "mean_absolute_difference_as_percent_of_the_mean_size": 39.1, "mean_absolute_difference_in_changes_between_members_as_percent_of_their_mean_size": 125.0}}}, {"quantity": "the change in the gap once the lattice is free, in eV", "methods_and_checks": ["Plane-wave PAW calculations in VASP 6.6.1 (our patched build) of ordered supercells with the undoped lattice, on r²SCAN's structures (with rVV10 in a layered host), with no spin–orbit coupling. Our own script unfolds their bands onto the host's. None of these functionals has the carriers' dynamical screening, which narrows a real doped crystal's gap, and only the hybrid has part of their exchange. The gap's narrowing by carriers missed our check: for Si in β-Ga₂O₃ and Zn in GaAs, HSE06 gave only about 12% of that inferred from measurements, and the meta-GGAs about 5%. For 11 isovalent dopants in tetrahedral hosts and In₂O₃, HSE06's change of gap, with the lattice free, always had the measured sign, and a median error of 0.02 eV, or 18% (15 to 34% in the meta-GGAs). It missed our check on the differences between one host's dopants. The array's shape matters. For 147 dopants in two shapes of cell, scaled to one concentration, r²SCAN's change of gap differed by a median of 0.012 eV (28% of it), and for one in ten by over 0.04 eV, or more than its own size. The edges are the host's own, at Γ and at 0.80 of the way from Γ to X, and each is the mean of any states that the dopant splits, at one k-point of the cell. Its own states, a split-off one or another valley may lie further into the gap. To that is added the undoped host's change of gap, in r²SCAN, under the strain that would free the doped cell."], "members": [{"member": "1.56% of the As sites (5.7×10²⁰ cm⁻³)", "HSE06": -0.039, "r²SCAN": -0.025, "TASK": -0.027, "LAK": -0.03}, {"member": "3.12% of the As sites (1.1×10²¹ cm⁻³)", "HSE06": -0.036, "r²SCAN": -0.021, "TASK": -0.024, "LAK": -0.027}, {"member": "6.25% of the As sites (2.3×10²¹ cm⁻³)", "HSE06": -0.054, "r²SCAN": -0.013, "TASK": -0.018, "LAK": -0.02}], "agreement": {"margin": 0.01, "all methods": {"on_each_member's_sign": {"agree": 3, "disagree": 0}, "on_each_pair's_order": {"agree": 0, "disagree": 1, "too_close_to_tell": 2}}, "r²SCAN against HSE06": {"on_each_member's_sign": {"agree": 3, "disagree": 0}, "on_each_pair's_order": {"agree": 0, "disagree": 1, "too_close_to_tell": 2}, "mean_difference": 0.0233, "mean_absolute_difference_as_percent_of_the_mean_size": 54.3, "mean_absolute_difference_in_changes_between_members_as_percent_of_their_mean_size": 150.0}, "TASK against HSE06": {"on_each_member's_sign": {"agree": 3, "disagree": 0}, "on_each_pair's_order": {"agree": 0, "disagree": 0, "too_close_to_tell": 3}, "mean_difference": 0.02, "mean_absolute_difference_as_percent_of_the_mean_size": 46.5, "mean_absolute_difference_in_changes_between_members_as_percent_of_their_mean_size": 133.3}, "LAK against HSE06": {"on_each_member's_sign": {"agree": 3, "disagree": 0}, "on_each_pair's_order": {"agree": 0, "disagree": 0, "too_close_to_tell": 3}, "mean_difference": 0.0173, "mean_absolute_difference_as_percent_of_the_mean_size": 40.3, "mean_absolute_difference_in_changes_between_members_as_percent_of_their_mean_size": 138.9}}}, {"quantity": "the Fermi level's depth into the conduction band, in eV", "methods_and_checks": ["Plane-wave PAW calculations in VASP 6.6.1 (our patched build) of ordered supercells with the undoped lattice, on r²SCAN's structures (with rVV10 in a layered host), with no spin–orbit coupling. Our own script unfolds their bands onto the host's. The rise of the absorption edge, or of the Fermi level over the valence edge, missed our check: for 10 donors in oxides and GaN, HSE06's was always above the measured one, by a median of 0.24 eV, or 82%, and the meta-GGAs' by 0.23 to 0.29 eV. It had the right order in 39 of the 41 pairs of one lab's samples that differ by over 0.05 eV. Between two shapes of cell, for 120 donors and acceptors in r²SCAN, the dopant's effect on the Fermi level differed by a median of 0.006 eV (2% of its depth), and for one in ten by over 0.04 eV (9%). Its effect on the mass differed by under 4% of the mass for nine in ten."], "members": [{"member": "1.56% of the As sites (5.7×10²⁰ cm⁻³)", "HSE06": 0.184, "r²SCAN": 0.178, "TASK": 0.187, "LAK": 0.171}, {"member": "3.12% of the As sites (1.1×10²¹ cm⁻³)", "HSE06": 0.289, "r²SCAN": 0.283, "TASK": 0.295, "LAK": 0.272}, {"member": "6.25% of the As sites (2.3×10²¹ cm⁻³)", "HSE06": 0.435, "r²SCAN": 0.417, "TASK": 0.443, "LAK": 0.409}], "agreement": {"margin": 0.03, "all methods": {"on_each_member's_sign": {"agree": 3, "disagree": 0}, "on_each_pair's_order": {"agree": 3, "disagree": 0}}, "r²SCAN against HSE06": {"on_each_member's_sign": {"agree": 3, "disagree": 0}, "on_each_pair's_order": {"agree": 3, "disagree": 0}, "mean_difference": -0.01, "mean_absolute_difference_as_percent_of_the_mean_size": 3.3, "mean_absolute_difference_in_changes_between_members_as_percent_of_their_mean_size": 4.8}, "TASK against HSE06": {"on_each_member's_sign": {"agree": 3, "disagree": 0}, "on_each_pair's_order": {"agree": 3, "disagree": 0}, "mean_difference": 0.00567, "mean_absolute_difference_as_percent_of_the_mean_size": 1.9, "mean_absolute_difference_in_changes_between_members_as_percent_of_their_mean_size": 2.0}, "LAK against HSE06": {"on_each_member's_sign": {"agree": 3, "disagree": 0}, "on_each_pair's_order": {"agree": 3, "disagree": 0}, "mean_difference": -0.0187, "mean_absolute_difference_as_percent_of_the_mean_size": 6.2, "mean_absolute_difference_in_changes_between_members_as_percent_of_their_mean_size": 5.2}}}, {"quantity": "the electrons' optical mass, in free electron masses", "methods_and_checks": ["Plane-wave PAW calculations in VASP 6.6.1 (our patched build) of ordered supercells with the undoped lattice, on r²SCAN's structures (with rVV10 in a layered host), with no spin–orbit coupling. Our own script unfolds their bands onto the host's. The masses missed our check against measured plasma energies: for 10 pairs of host and dopant, HSE06's median error was 32%, and the meta-GGAs' 19 to 34%. In HSE06, Mo in In₂O₃ got no mass, and counts as a miss. P in Ge was within 1%, Sn in In₂O₃ about 10% too light, C in GaAs 45% too heavy, and Nb in SrTiO₃ 65% too light. Two labs' masses for Al in ZnO themselves differ by a factor of 1.8. Between two shapes of cell, for 120 donors and acceptors in r²SCAN, the dopant's effect on the Fermi level differed by a median of 0.006 eV (2% of its depth), and for one in ten by over 0.04 eV (9%). Its effect on the mass differed by under 4% of the mass for nine in ten."], "members": [{"member": "1.56% of the As sites (5.7×10²⁰ cm⁻³)", "HSE06": 0.334, "r²SCAN": 0.343, "TASK": 0.323, "LAK": 0.353}, {"member": "3.12% of the As sites (1.1×10²¹ cm⁻³)", "HSE06": 0.38, "r²SCAN": 0.39, "TASK": 0.363, "LAK": 0.4}, {"member": "6.25% of the As sites (2.3×10²¹ cm⁻³)", "HSE06": 0.394, "r²SCAN": 0.414, "TASK": 0.395, "LAK": 0.431}], "agreement": {"margin": 0.03, "all methods": {"on_each_member's_sign": {"agree": 3, "disagree": 0}, "on_each_pair's_order": {"agree": 2, "disagree": 0, "too_close_to_tell": 1}}, "r²SCAN against HSE06": {"on_each_member's_sign": {"agree": 3, "disagree": 0}, "on_each_pair's_order": {"agree": 2, "disagree": 0, "too_close_to_tell": 1}, "mean_difference": 0.013, "mean_absolute_difference_as_percent_of_the_mean_size": 3.5, "mean_absolute_difference_in_changes_between_members_as_percent_of_their_mean_size": 18.3}, "TASK against HSE06": {"on_each_member's_sign": {"agree": 3, "disagree": 0}, "on_each_pair's_order": {"agree": 2, "disagree": 0, "too_close_to_tell": 1}, "mean_difference": -0.009, "mean_absolute_difference_as_percent_of_the_mean_size": 2.6, "mean_absolute_difference_in_changes_between_members_as_percent_of_their_mean_size": 30.0}, "LAK against HSE06": {"on_each_member's_sign": {"agree": 3, "disagree": 0}, "on_each_pair's_order": {"agree": 2, "disagree": 0, "too_close_to_tell": 1}, "mean_difference": 0.0253, "mean_absolute_difference_as_percent_of_the_mean_size": 6.9, "mean_absolute_difference_in_changes_between_members_as_percent_of_their_mean_size": 30.0}}}, {"quantity": "the electrons' optical mass over that of the undoped host's rigid bands with as many, less one, in %", "methods_and_checks": ["Plane-wave PAW calculations in VASP 6.6.1 (our patched build) of ordered supercells with the undoped lattice, on r²SCAN's structures (with rVV10 in a layered host), with no spin–orbit coupling. Our own script unfolds their bands onto the host's. Between two shapes of cell, for 120 donors and acceptors in r²SCAN, the dopant's effect on the Fermi level differed by a median of 0.006 eV (2% of its depth), and for one in ten by over 0.04 eV (9%). Its effect on the mass differed by under 4% of the mass for nine in ten."], "members": [{"member": "1.56% of the As sites (5.7×10²⁰ cm⁻³)", "HSE06": 3.0, "r²SCAN": 5.0, "TASK": 4.0, "LAK": 6.0}, {"member": "3.12% of the As sites (1.1×10²¹ cm⁻³)", "HSE06": 4.0, "r²SCAN": 5.0, "TASK": 5.0, "LAK": 7.0}, {"member": "6.25% of the As sites (2.3×10²¹ cm⁻³)", "HSE06": 1.0, "r²SCAN": 3.0, "TASK": 2.0, "LAK": 3.0}], "agreement": {"margin": 8.0, "all methods": {"on_each_member's_sign": {"agree": 0, "disagree": 0, "too_close_to_tell": 3}, "on_each_pair's_order": {"agree": 0, "disagree": 0, "too_close_to_tell": 3}}, "r²SCAN against HSE06": {"on_each_member's_sign": {"agree": 0, "disagree": 0, "too_close_to_tell": 3}, "on_each_pair's_order": {"agree": 0, "disagree": 0, "too_close_to_tell": 3}, "mean_difference": 1.67, "mean_absolute_difference_as_percent_of_the_mean_size": null, "mean_absolute_difference_in_changes_between_members_as_percent_of_their_mean_size": null}, "TASK against HSE06": {"on_each_member's_sign": {"agree": 0, "disagree": 0, "too_close_to_tell": 3}, "on_each_pair's_order": {"agree": 0, "disagree": 0, "too_close_to_tell": 3}, "mean_difference": 1.0, "mean_absolute_difference_as_percent_of_the_mean_size": null, "mean_absolute_difference_in_changes_between_members_as_percent_of_their_mean_size": null}, "LAK against HSE06": {"on_each_member's_sign": {"agree": 0, "disagree": 0, "too_close_to_tell": 3}, "on_each_pair's_order": {"agree": 0, "disagree": 0, "too_close_to_tell": 3}, "mean_difference": 2.67, "mean_absolute_difference_as_percent_of_the_mean_size": null, "mean_absolute_difference_in_changes_between_members_as_percent_of_their_mean_size": null}}}, {"quantity": "the lattice's mean linear strain over the dopants' density, in Å³", "methods_and_checks": ["r²SCAN in VASP 6.6.1 (our patched build): the stress of an ordered supercell, relaxed at the undoped lattice, over the host's stiffness. Against measured lattices, for 17 dopants in Si, Ge, diamond, GaAs, GaSb and two oxides, the median error in the strain over the dopants' density was 0.25 Å³, or 9%, with every sign right, which passed our check. In those oxides, Nb's in SrTiO₃ was 1% too large, and Sn's in In₂O₃ 37% too small. It has no layered host."], "members": [{"member": "1.56% of the As sites (5.7×10²⁰ cm⁻³)", "r²SCAN": 0.39}, {"member": "3.12% of the As sites (1.1×10²¹ cm⁻³)", "r²SCAN": 0.38}, {"member": "6.25% of the As sites (2.3×10²¹ cm⁻³)", "r²SCAN": 0.42}]}]}